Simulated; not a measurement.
{"formula": "CsPb2Br5", "space_group": "I4/mcm", "property": "an insulator's gap by self-consistent GW, with excitons in the screening", "method": {"name": "QSGW with the vertex, starting from the crystal as relaxed in r²SCAN+rVV10", "program": "VASP 6.6.1; our DFT code", "as_run": ["QSGW with the vertex, by VASP on top of our DFT code's G₀W₀, on the structure that r²SCAN+rVV10 relaxed in our DFT code, without spin–orbit coupling or phonons. Starting from HSE06, the levels and orbitals are iterated in both G and the screening, first plainly and then with the attraction between electrons and holes in the screening."], "by_quantity": ["band gap, least direct gap: QSGW with the vertex"], "in_general": "Quasiparticle self-consistent GW, with a vertex that adds the attraction between electrons and holes to its screening, and so removes most of plain QSGW's excess. A like method missed measured gaps by 0.3 eV on average over 101 crystals (Großmann and colleagues, 2025). Spin–orbit coupling and phonons, which both narrow gaps, are left out. Our DFT code calculates the first step and VASP the further cycles. Our own scripts extrapolate the first step in plane waves and k-points, add the cycles' change, corrected for their coarse mesh, and interpolate onto denser bands.", "caveats": ["The vertex's step is from 4 k-points, with 72 filled bands and 34 empty ones. The numerical error is about ±0.34 eV, its largest part from the vertex's bands and cycles."]}, "notes": ["QSGW with the vertex, by VASP on top of our DFT code's G₀W₀, on the structure that r²SCAN+rVV10 relaxed in our DFT code, without spin–orbit coupling or phonons. Starting from HSE06, the levels and orbitals are iterated in both G and the screening, first plainly and then with the attraction between electrons and holes in the screening.", "The attraction between electrons and holes makes the electrons screen more strongly, and that is what narrows the gap."], "structure": {"cell": {"a": 8.452, "c": 14.983}, "sites": [["Cs", "4a", 0, 0, 0.25], ["Pb", "8h", 0.1653, 0.6653, 0], ["Br", "4c", 0, 0, 0], ["Br", "16l", 0.1527, 0.6527, 0.3691]], "relaxed_in": "r²SCAN+rVV10", "starting_structure": "a calculated one from the Materials Project"}, "values": {"band_gap_by_QSGW_with_the_vertex_in_eV": 5.46, "least_direct_gap_by_QSGW_with_the_vertex_in_eV": 5.7}, "notes_on_the_results": {"notes": ["Band gap by QSGW with the vertex: 5.46 eV, indirect, from a point near k = (0.53, 0, 0.02) to the zone-boundary point k = (0, 0, 1). The least direct gap is 5.70 eV, at a point near k = (0.13, 0.13, 1). Here k is in the reciprocal axes of the conventional cell.", "Between the two edge states HSE06 gives a gap of 3.87 eV, one step of GW from it gives 4.99, QSGW gives 5.73 and QSGW with the vertex gives 5.46.", "Spin–orbit coupling narrows r²SCAN's gap by 0.60 eV, which isn't included."], "on_the_method": {"uncertainty_of_the_calculation": {"band gap": "0.34 eV"}}}, "run_times": {"this_calculation": ["Our DFT code, G₀W₀@HSE06 quasiparticle energies with their ground state (16 atoms, 4 k-points, 1,287 bands, 100 eV screening cutoff): 1.8 min on 4 vCPUs (AMD EPYC).", "Our DFT code, G₀W₀@HSE06 quasiparticle energies with their ground state (16 atoms, 16 k-points, 1,287 bands, 100 eV screening cutoff): 3.3 min on 16 vCPUs (AMD EPYC).", "Our DFT code, G₀W₀@r²SCAN quasiparticle energies with their ground state, 2 runs (16 atoms, 1 k-point): 15 s (1,287 bands, 100 eV screening cutoff) and 56 s (1,446 bands, 105 eV screening cutoff) on 4 vCPUs (AMD EPYC).", "Our DFT code, G₀W₀@r²SCAN quasiparticle energies with their ground state (16 atoms, 1 k-point, 2,714 bands, 165 eV screening cutoff): 81 s on 16 vCPUs (AMD EPYC).", "Our DFT code, G₀W₀@r²SCAN quasiparticle energies with their ground state (16 atoms, 1 k-point, 5,233 bands, 260 eV screening cutoff): 89 s on 60 vCPUs (AMD EPYC).", "Our DFT code, r²SCAN+rVV10 single point with band energies (16 atoms, 16 k-points, bands at 2 k-points): 7 s on 4 vCPUs (AMD EPYC).", "Our DFT code, r²SCAN single point, 2 runs (16 atoms): 6 s (16 k-points) and 13 s (75 k-points) on 4 vCPUs (AMD EPYC).", "Our DFT code, r²SCAN single point with band energies, 4 runs (16 atoms, 16 k-points): from 6 s (bands at 38 k-points) to 30 s (bands at 35 k-points) on 16 vCPUs, summing to 61 s.", "Our DFT code, r²SCAN single point with band energies (16 atoms, 16 k-points, bands at 4 k-points): 6 s on 4 vCPUs (AMD EPYC).", "Our DFT code, r²SCAN+SOC single point with band energies (16 atoms, 16 k-points, with a search for the band edges over many further k-points): 52 s on 16 vCPUs (Intel Xeon)."]}}